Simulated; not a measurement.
{"material": "Hf0.75Zr0.25O2 with Al on 6.25% of the cation sites and compensating vacancies on 1.56% of the O sites, stress-free", "series": ["Fluorite oxides with 2 Al on cation sites and 1 anion vacancy, in a cell of 32 formula units, stress-free: the host changes", "Hf0.75Zr0.25O2 with 2 X on cation sites and 1 anion vacancy, in a cell of 32 formula units, stress-free: the element X changes", "Hf0.75Zr0.25O2 with 2n Al on cation sites and n anion vacancies, in a cell of 32 formula units, stress-free: the number n changes"], "method": "Plane-wave PAW DFT in our DFT code, with static nuclei, in a neutral periodic cell of 32 formula units, Hf23Zr7Al2O63. Structures were searched with the learned potential PET-MAD, which also proposed the steps, and relaxed on r²SCAN+rVV10's forces at the k-point (¼, ¼, ¼). Values in r²SCAN, PBEsol and LDA are each relaxed again in that functional, on its own lattice, and HSE06's are single points on the r²SCAN+rVV10 structures. Energies, gaps and charges are taken on four k-points that include Γ, after a search for lower electronic states, which also tries spin in the main method, and in the others if the gap is narrow. A gap is between the last filled and the first empty level there, a defect's included. The smooth cutoff is centred at 570 eV, or 510 eV in HSE06. The cell's edges are free and its angles held. The polar phase's long axis is a, its polar and spacer layers alternate along b, and its polar axis is c. Space groups are those of the pure oxides. The starting state was tested for a plateau by relaxing its atoms further, towards 0.001 eV/Å, and then its cell if they moved, and any fall of over 0.5 meV per formula unit was kept. The reversed states and any minimum on a route weren't tested so. The cations are in one fixed quasi-random arrangement. Coordinations are Hoppe's effective ones, with their weighted bond lengths. The dopants' and vacancies' sites aren't searched again in the reversed state, so it can differ in energy. Uniform reversal is a climbing elastic band on which the rows of anions along c are held in step, as is the ions' net shift along a and b. The atoms are otherwise free. A barrier is its top over the starting state. That top wasn't tested for a second unstable direction, so a lower way may lie beside it. The polarisation is half the charge that a reversal moves along c, by Berry phases. Those phases, and the images' and the reversed state's energies, are at (¼, ¼, ¼). The steepest slope is the field along c at which the band's own path would run downhill throughout. Nothing is relaxed in a field, so it only estimates the intrinsic coercive field. Real films switch by nuclei and moving walls, at lower fields. The free path holds no atoms, and its barrier depends on the cell's size. It was searched with PET-MAD, on which its way between the saddles rests. The other methods have only the saddle that is highest in the main one.", "known_errors": ["The checks against measurements give mean differences, for r²SCAN+rVV10 unless another method is named. Our marks were set beforehand. A value's is in brackets, and changes between compositions or stresses have to be within 50% of their size, with 80% going the right way.", "The polarisation by the tetragonal route, against spontaneous ones inferred from Y-doped HfO2 films: 12% off on 3 values (mark 20%). This met our marks.", "That polarisation, against √3 times the remanent one of (111) HfO2 films with Ce, Y or Zr: 2.1 times as large on 5 values (mark 20%); the changes are 46% off; 2 of 2 go the right way. This missed our marks. A remanent value counts only the part of a film that is polar and switches.", "The steepest slope of a uniform reversal's energy against its polarisation, on the route where it's least, against the coercive fields along c of (111) HfO2 films with Ce, Y or Zr: 7.7 times as large on 5 values (mark 50%). This missed our marks. Films switch by nuclei and moving walls.", "Barriers have no measured values. Other dopants weren't checked, nor the effects of vacancies or strain.", "VASP's r²SCAN+rVV10 differs by 4% on 22 barriers (of 74 meV per formula unit on average).", "In undoped crystals, on 24 barriers (of 106 meV per formula unit on average), the differences from the RPA are 5% for r²SCAN+rVV10, 7% for r²SCAN, 5% for PBEsol, 9% for LDA and 12% for HSE06.", "The free path is searched twice, the second time harder, and the lower sound one is kept. ", "Our DFT code warns that the Berry phases' mesh is coarse, but 2×2×4 k-points changed 15 polarisations by 0.3% at most.", "Another quasi-random arrangement of the dopants changed 48 uniform barriers by 11% on average, and 37 meV per formula unit at most."], "starting_state": {"r²SCAN+rVV10": {"a_b_c_A": [5.233, 5.007, 5.041], "volume_per_cation_site_A3": 33.03, "by_element": {"Al": {"coordination": 5.0, "bond_A": 1.9, "bader_charge_e": 2.59}, "Hf": {"coordination": 6.6, "bond_A": 2.124, "bader_charge_e": 2.73}, "Zr": {"coordination": 6.6, "bond_A": 2.133, "bader_charge_e": 2.68}, "O": {"coordination": 3.3, "bond_A": 2.109, "bader_charge_e": -1.38}}, "mean_anion_shifts_from_fluorite_A": {"tetragonal_along_a": 0.355, "polar_along_c": 0.239, "antipolar_along_c": 0.252}}, "gap_eV": {"r²SCAN+rVV10": 4.13, "HSE06": 5.25}}, "uniform_reversal": {"by the tetragonal structure": {"motion": "The threefold oxygens go back through their fluorite sites, and the same layers end polar.", "barrier_meV_per_formula_unit": {"r²SCAN+rVV10": 54.7, "r²SCAN": 51.2, "PBEsol": 51.3, "LDA": 54.7, "HSE06": 49.7}, "polarisation_uC_per_cm2": {"r²SCAN+rVV10": 43.9, "r²SCAN": 41.4, "PBEsol": 45.0, "LDA": 47.9}, "steepest_slope_as_a_field_there_and_back_MV_per_cm": {"r²SCAN+rVV10": [11.1, 7.6], "r²SCAN": [10.2, 7.3], "PBEsol": [11.2, 7.6], "LDA": [11.0, 7.7]}, "reversed_state's_energy_meV_per_formula_unit": {"r²SCAN+rVV10": 37.4, "r²SCAN": 35.4, "PBEsol": 33.3, "LDA": 36.9}, "r²SCAN+rVV10": {"tetragonal_minimum": "a distorted one, in which only 46% of the Hf and Zr that could have eight bonds keep them", "anions'_mean_travel_against_the_cations_A": 0.472, "effective_charge_of_an_anion_over_that_travel_e": -1.95, "images": {"charge_switched_uC_per_cm2": [0.0, 6.6, 13.4, 19.9, 26.2, 38.3, 48.6, 52.4, 61.1, 70.6, 75.6, 81.2, 87.8], "energy_meV_per_formula_unit": [0.0, 7.6, 22.8, 33.8, 37.0, 29.9, 23.5, 28.2, 45.1, 54.9, 51.7, 43.2, 37.4], "largest_force_left_eV_per_A": 0.04}}, "top": {"r²SCAN+rVV10": {"a_b_c_A": [5.235, 5.038, 5.047], "volume_per_cation_site_A3": 33.28, "by_element": {"Al": {"coordination": 4.5, "bond_A": 1.883, "bader_charge_e": 2.59}, "Hf": {"coordination": 6.2, "bond_A": 2.112, "bader_charge_e": 2.73}, "Zr": {"coordination": 6.1, "bond_A": 2.115, "bader_charge_e": 2.68}, "O": {"coordination": 3.1, "bond_A": 2.096, "bader_charge_e": -1.38}}, "mean_anion_shifts_from_fluorite_A": {"tetragonal_along_a": 0.339, "polar_along_c": -0.135, "antipolar_along_c": -0.141}}, "gap_eV": {"r²SCAN+rVV10": 4.16, "HSE06": 5.29}}}, "with the layers changing roles": {"motion": "The spacer layers turn polar as the polar ones turn into spacers. Halfway is the Pbcn structure, or the tetragonal one where the antipolar shift vanishes.", "barrier_meV_per_formula_unit": {"r²SCAN+rVV10": 45.7, "r²SCAN": 44.9, "PBEsol": 48.2, "LDA": 44.4, "HSE06": 43.8}, "polarisation_uC_per_cm2": {"r²SCAN+rVV10": 42.3, "r²SCAN": 40.2, "PBEsol": 45.1, "LDA": 46.2}, "steepest_slope_as_a_field_there_and_back_MV_per_cm": {"r²SCAN+rVV10": [9.6, 7.4], "PBEsol": [9.8, 7.6], "LDA": [9.3, 6.9]}, "reversed_state's_energy_meV_per_formula_unit": {"r²SCAN+rVV10": 23.1, "r²SCAN": 21.5, "PBEsol": 22.4, "LDA": 26.1}, "no_field": "In r²SCAN the band takes another way, or is too irregular for one.", "antipolar_shift_near_halfway_A": {"r²SCAN+rVV10": 0.05, "r²SCAN": 0.03, "PBEsol": 0.04, "LDA": 0.03}, "r²SCAN+rVV10": {"anions'_mean_travel_against_the_cations_A": 0.454, "effective_charge_of_an_anion_over_that_travel_e": -1.95, "images": {"charge_switched_uC_per_cm2": [0.0, -0.2, 0.1, -0.2, -0.2, 12.3, 23.1, 38.9, 59.8, 59.8, 61.7, 68.2, 74.1, 79.6, 84.6], "energy_meV_per_formula_unit": [0.0, 0.2, 0.0, 1.1, 0.0, 16.5, 34.7, 39.1, 45.7, 45.8, 45.8, 42.8, 35.2, 27.0, 23.1], "largest_force_left_eV_per_A": 0.08}}, "top": {"r²SCAN+rVV10": {"a_b_c_A": [5.209, 5.037, 5.04], "volume_per_cation_site_A3": 33.06, "by_element": {"Al": {"coordination": 4.7, "bond_A": 1.882, "bader_charge_e": 2.59}, "Hf": {"coordination": 6.3, "bond_A": 2.118, "bader_charge_e": 2.73}, "Zr": {"coordination": 6.2, "bond_A": 2.123, "bader_charge_e": 2.68}, "O": {"coordination": 3.1, "bond_A": 2.1, "bader_charge_e": -1.38}}, "mean_anion_shifts_from_fluorite_A": {"tetragonal_along_a": 0.313, "polar_along_c": -0.084, "antipolar_along_c": 0.102}}, "gap_eV": {"r²SCAN+rVV10": 4.27, "HSE06": 5.4}}}, "across the cation planes": {"motion": "The threefold oxygens go on through a plane of cations, by the Pbcm structure. That moves charge the opposite way to the other two routes.", "barrier_meV_per_formula_unit": {"r²SCAN+rVV10": 147.5, "r²SCAN": 161.4, "PBEsol": 146.7, "LDA": 141.4, "HSE06": 177.2}, "polarisation_uC_per_cm2": {"r²SCAN+rVV10": 72.4, "r²SCAN": 74.0, "PBEsol": 71.4, "LDA": 70.9}, "steepest_slope_as_a_field_there_and_back_MV_per_cm": {"r²SCAN+rVV10": [18.1, 15.9], "r²SCAN": [18.8, 16.5], "PBEsol": [18.1, 16.2], "LDA": [18.9, 17.1]}, "reversed_state's_energy_meV_per_formula_unit": {"r²SCAN+rVV10": 10.3, "r²SCAN": 10.4, "PBEsol": 9.3, "LDA": 9.3}, "r²SCAN+rVV10": {"anions'_mean_travel_against_the_cations_A": 0.749, "effective_charge_of_an_anion_over_that_travel_e": -2.02, "images": {"charge_switched_uC_per_cm2": [0.0, 7.3, 17.7, 32.0, 51.4, 76.4, 93.7, 110.5, 125.2, 137.0, 144.9], "energy_meV_per_formula_unit": [0.0, 7.9, 40.1, 85.8, 125.5, 147.4, 134.7, 100.1, 55.4, 20.4, 10.3], "largest_force_left_eV_per_A": 0.03}}, "top": {"r²SCAN+rVV10": {"a_b_c_A": [5.233, 4.942, 4.981], "volume_per_cation_site_A3": 32.2, "by_element": {"Al": {"coordination": 5.1, "bond_A": 1.918, "bader_charge_e": 2.59}, "Hf": {"coordination": 6.2, "bond_A": 2.116, "bader_charge_e": 2.71}, "Zr": {"coordination": 6.2, "bond_A": 2.125, "bader_charge_e": 2.67}, "O": {"coordination": 3.1, "bond_A": 2.09, "bader_charge_e": -1.37}}, "mean_anion_shifts_from_fluorite_A": {"tetragonal_along_a": 0.363, "polar_along_c": 0.628, "antipolar_along_c": 0.628}}, "gap_eV": {"r²SCAN+rVV10": 3.78, "HSE06": 4.92}}}}, "easiest_uniform_route": {"r²SCAN+rVV10": "with the layers changing roles", "r²SCAN": "with the layers changing roles", "PBEsol": "with the layers changing roles", "HSE06": "with the layers changing roles"}, "lowest_free_path_found": {"search": "PET-MAD relaxed 14 paths, towards 3 reversed states. The one that was kept, by its r²SCAN+rVV10 top, began as the route with the layers changing roles, taken as a moving front. It has 2 high summits in PET-MAD, of which r²SCAN+rVV10 refined 1.", "barrier_meV_per_formula_unit": {"r²SCAN+rVV10": 31.0, "r²SCAN": 29.6, "PBEsol": 31.3, "LDA": 31.8, "HSE06": 29.0}, "r²SCAN+rVV10": {"barrier_eV_per_cell": 0.99, "barrier_over_the_lowest_uniform_one": 0.68, "rows_of_oxygen_at_the_top": {"under a fifth of the way": 1, "on their way": 4, "over four fifths of the way": 11}}, "top": {"r²SCAN+rVV10": {"a_b_c_A": [5.221, 5.026, 5.051], "volume_per_cation_site_A3": 33.13, "by_element": {"Al": {"coordination": 4.4, "bond_A": 1.856, "bader_charge_e": 2.59}, "Hf": {"coordination": 6.4, "bond_A": 2.121, "bader_charge_e": 2.73}, "Zr": {"coordination": 6.2, "bond_A": 2.126, "bader_charge_e": 2.68}, "O": {"coordination": 3.1, "bond_A": 2.1, "bader_charge_e": -1.38}}, "mean_anion_shifts_from_fluorite_A": {"tetragonal_along_a": 0.332, "polar_along_c": -0.135, "antipolar_along_c": 0.158}}, "gap_eV": {"r²SCAN+rVV10": 4.15, "HSE06": 5.26}}}, "changes": {"from": "Hf0.75Zr0.25O2, stress-free", "the barrier to uniform reversal by the tetragonal structure, in meV per formula unit": {"r²SCAN+rVV10": -18.7, "r²SCAN": -21.3, "PBEsol": -17.8, "LDA": -12.6, "HSE06": -20.0, "methods_agree_on_the_sign": "yes"}, "the barrier to uniform reversal with the layers changing roles, in meV per formula unit": "Not compared, as the two cases' bands pass by different structures halfway.", "the barrier to uniform reversal across the cation planes, in meV per formula unit": {"r²SCAN+rVV10": -10.3, "r²SCAN": -10.2, "PBEsol": -14.6, "LDA": -15.7, "HSE06": -13.5, "methods_agree_on_the_sign": "yes"}, "the barrier on the lowest free path found, in meV per formula unit": {"methods_agree_on_the_sign": "yes", "note": "The two paths lead to different reversed states, by different routes, which the methods can rank differently."}, "the polarisation that reverses by the tetragonal structure, in μC/cm²": {"r²SCAN+rVV10": -9.9, "r²SCAN": -10.7, "PBEsol": -9.4, "LDA": -8.8, "methods_agree_on_the_sign": "yes"}, "the polarisation that reverses across the cation planes, in μC/cm²": {"r²SCAN+rVV10": 4.6, "r²SCAN": 5.1, "PBEsol": 4.1, "LDA": 3.8, "methods_agree_on_the_sign": "yes"}}, "r²SCAN+rVV10_structure_at_the_top_with_the_layers_changing_roles": {"cell_A": [[10.417, 0.0, 0.0], [0.0, 10.075, 0.0], [0.0, 0.0, 10.08]], "fractional_positions": {"Al": "0.9932 0.9965 0.0104; 0.2265 0.5061 0.2712", "Hf": "0.0095 0.9973 0.5260; 0.9963 0.2410 0.7737; 0.0132 0.4973 0.5150; 0.9982 0.7593 0.2621; 0.2556 0.0181 0.7584; 0.2609 0.2763 0.0404; 0.2577 0.2601 0.5168; 0.2393 0.4993 0.7700; 0.2613 0.7367 0.5012; 0.5015 0.9975 0.0287; 0.5028 0.2529 0.2782; 0.4847 0.2584 0.7843; 0.5109 0.4996 0.0304; 0.5112 0.4939 0.5235; 0.5004 0.7446 0.2725; 0.4806 0.7546 0.7750; 0.7459 0.9941 0.2746; 0.7350 0.9935 0.7732; 0.7574 0.2463 0.0220; 0.7593 0.2467 0.5250; 0.7394 0.4881 0.7734; 0.7559 0.7545 0.0232; 0.7550 0.7459 0.5197", "Zr": "0.9988 0.2422 0.2584; 0.0054 0.4993 0.0183; 0.9802 0.7502 0.7636; 0.2443 0.0097 0.2679; 0.2576 0.7504 0.0286; 0.5017 0.9924 0.5223; 0.7553 0.4942 0.2732", "O": "0.1588 0.1419 0.1465; 0.0951 0.1207 0.3892; 0.1529 0.1300 0.6334; 0.0830 0.0785 0.8784; 0.1051 0.3852 0.1522; 0.1660 0.3859 0.3970; 0.1000 0.3738 0.6506; 0.1442 0.3700 0.8993; 0.1658 0.6214 0.1413; 0.0969 0.6221 0.3774; 0.1589 0.6178 0.6265; 0.0926 0.6372 0.8866; 0.0961 0.8786 0.1017; 0.1498 0.8691 0.3837; 0.1010 0.8824 0.6695; 0.4087 0.1472 0.1315; 0.3471 0.1193 0.3934; 0.4034 0.1247 0.6466; 0.3283 0.1562 0.8849; 0.3523 0.4056 0.1669; 0.4159 0.3530 0.4199; 0.3503 0.3784 0.6557; 0.3929 0.3938 0.9062; 0.4184 0.6565 0.1119; 0.3441 0.6102 0.3688; 0.4108 0.6332 0.6257; 0.3309 0.6463 0.8718; 0.3520 0.8924 0.1446; 0.4016 0.8619 0.3957; 0.3455 0.8767 0.6375; 0.3758 0.8934 0.8924; 0.6592 0.1084 0.1275; 0.5932 0.1073 0.3778; 0.6596 0.1028 0.6234; 0.5800 0.1071 0.8770; 0.6072 0.3656 0.1492; 0.6580 0.3659 0.3977; 0.6009 0.3593 0.6504; 0.6421 0.3625 0.9012; 0.6629 0.6106 0.1273; 0.5976 0.6088 0.3785; 0.6666 0.5996 0.6212; 0.5810 0.6058 0.8694; 0.6017 0.8671 0.1466; 0.6497 0.8638 0.3953; 0.5978 0.8585 0.6464; 0.6360 0.8635 0.8983; 0.9142 0.1192 0.1147; 0.8430 0.1377 0.3732; 0.9088 0.1310 0.6275; 0.8307 0.1414 0.8669; 0.8569 0.3699 0.1446; 0.9086 0.3804 0.3921; 0.8524 0.3745 0.6480; 0.8973 0.3790 0.8953; 0.9103 0.6311 0.1288; 0.8481 0.6403 0.3737; 0.9093 0.6330 0.6223; 0.8348 0.6343 0.8762; 0.8482 0.8684 0.1556; 0.9036 0.8841 0.3969; 0.8465 0.8764 0.6467; 0.8971 0.8847 0.9037"}}, "run_times": ["tighter r²SCAN+rVV10 relaxations of the phases in our DFT code, 15 runs (95 atoms): 59 to 346 s each on 8 vCPUs (AMD EPYC 9755).", "one route's r²SCAN+rVV10 relaxations and elastic bands in our DFT code, with starts and steps from PET-MAD, 4 runs (95 atoms): 771 to 1,894 s each on 8 vCPUs (AMD EPYC 9755).", "a search for paths with PET-MAD, and its r²SCAN+rVV10 saddles in our DFT code, 2 runs (95 atoms): 1,090 to 1,565 s each on 16 vCPUs (AMD EPYC 9755, Intel Xeon 6975P-C).", "r²SCAN+rVV10 single points in our DFT code, with a search for lower electronic states and Bader charges (95 atoms): 2,314 s on 8 vCPUs (AMD EPYC 9755).", "the phases, bands and saddle relaxed again in r²SCAN, in our DFT code, with steps from PET-MAD (95 atoms): 6,143 s on 8 vCPUs (AMD EPYC 9755).", "tighter r²SCAN relaxations of the phases in our DFT code (95 atoms): 433 s on 8 vCPUs (AMD EPYC 9755).", "r²SCAN single points in our DFT code, with a search for lower electronic states (95 atoms): 1,106 s on 8 vCPUs (AMD EPYC 9755).", "the phases, bands and saddle relaxed again in PBEsol, in our DFT code, with steps from PET-MAD (95 atoms): 1,677 s on 8 vCPUs (AMD EPYC 9755).", "tighter PBEsol relaxations of the phases in our DFT code (95 atoms): 288 s on 8 vCPUs (AMD EPYC 9755).", "PBEsol single points in our DFT code, with a search for lower electronic states (95 atoms): 251 s on 8 vCPUs (AMD EPYC 9755).", "the phases, bands and saddle relaxed again in LDA, in our DFT code, with steps from PET-MAD (95 atoms): 2,063 s on 8 vCPUs (Intel Xeon 6975P-C).", "tighter LDA relaxations of the phases in our DFT code (95 atoms): 196 s on 8 vCPUs (AMD EPYC 9755).", "LDA single points in our DFT code, with a search for lower electronic states (95 atoms): 247 s on 8 vCPUs (AMD EPYC 9755).", "HSE06 single points in our DFT code, with a search for lower electronic states (95 atoms): 75 s on one H100.", "r²SCAN+rVV10 single points in our DFT code, with a search for lower electronic states and Berry phases (95 atoms): 2,440 s on 8 vCPUs (AMD EPYC 9755).", "r²SCAN single points in our DFT code, with a search for lower electronic states and Berry phases (95 atoms): 3,287 s on 8 vCPUs (AMD EPYC 9755).", "PBEsol single points in our DFT code, with a search for lower electronic states and Berry phases (95 atoms): 556 s on 8 vCPUs (AMD EPYC 9755).", "LDA single points in our DFT code, with a search for lower electronic states and Berry phases (95 atoms): 665 s on 8 vCPUs (AMD EPYC 9755).", "r²SCAN+rVV10 single points in our DFT code, with a search for lower electronic states, 2 runs (95 atoms): 314 to 363 s each on 8 vCPUs (AMD EPYC 9755)."]}